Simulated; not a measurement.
{"formula": "Mn2PS6", "space_group": "P-31m", "property": "magnetic ordering temperature, exchange couplings and magnons", "method": {"name": "r²SCAN+rVV10 fit to collinear orders' energies, with a classical Monte Carlo", "program": "The DFT code and UppASD 6.0.2", "known_error": "On insulators in our tests, it came within a quarter of the measured ordering temperature for 8 of 17, and was mostly too high."}, "notes": ["Those differ slightly, which adds to the error of any difference between the runs, and can by itself fail a check.", "The couplings are from the energies of collinear orders, with the relaxed crystal held. 12 runs were made, in cells of up to 18 atoms. The k-meshes have 60 to 125 points.", "The Curie–Weiss temperature is much rougher than an ordering temperature, and can have the wrong sign where couplings compete.", "A coupling's neighbours are the number of such pairs that an atom of its first site has, on average.", "With the same couplings, quantum spins S would have mean-field and Curie–Weiss temperatures (S + 1)/S times as large as these classical ones.", "For Cr, Mn, Fe and Ni, r²SCAN's couplings are about 1.2 to 2.2 times too strong (judging by Alaei et al., arXiv:2504.15764). Classical spins order too low, which partly hides that in the temperature.", "The remaining notes are on the crystal's structure and ground state.", "Without a U, the gap in r²SCAN+rVV10 of a compound with moments on an open d shell can be several times too narrow.", "r²SCAN+rVV10 can choose the wrong magnetic order, or give one to a crystal that really has none."], "caution": "Some of these results are doubtful; see the notes after them.", "structure": {"cell": {"a": 5.755, "c": 5.648}, "sites": [["Mn", "2c", "1/3", "2/3", 0], ["P", "1a", 0, 0, 0], ["S", "6k", 0.3266, 0, 0.2267]], "relaxed_in": "r²SCAN+rVV10", "starting_structure": "a calculated one from the Alexandria database"}, "values": {"neel_temperature_K": 479, "mean_field_temperature_K": 855, "curie_weiss_temperature_K": 855, "model_keeps_the_order": true, "magnon_bandwidth_meV": 290, "mean_spins_with_what_they_induce_μB": {"Mn": 2.5}, "chief_couplings": [{"pair": "Mn–Mn", "distance_Å": 3.32, "neighbours": 3, "J_meV": 43.9}, {"pair": "Mn–Mn", "distance_Å": 5.76, "neighbours": 6, "J_meV": 6.8}, {"pair": "Mn–Mn", "distance_Å": 6.65, "neighbours": 3, "J_meV": 16.2}]}, "ground_state": {"method": "r²SCAN+rVV10", "program": "dft", "energy_above_hull_meV_per_atom": 34, "magnetic_order": "antiferromagnetic"}, "notes_on_the_results": {"notes": ["They are fitted to E = −Σ J e·e over pairs of unit vectors, so a positive J favours parallel spins. There are 5 couplings, out to 6.6 Å, which take in those of longer bonds. Of the couplings, 2 are too small to tell from none, and taken as none. The fit misses the energies by 3.2 meV per spin, where those energies span 180 meV per spin. So large a misfit could hide weak couplings that matter, so the results are rough.", "All of one atom's couplings add up to: Mn +221 meV.", "In the model this order is stable against every small turn, so no spiral, canting or other order lies lower.", "In one direction its order has next to no stiffness, since its layers or chains are hardly coupled or since couplings cancel, and a lone layer or chain of such spins never quite orders. So the Monte Carlo's figure is only an estimate: the temperature at which the order spreads across the finite sample that was simulated, or across one of its layers. Whether and where the real crystal orders would depend on its anisotropy and on quantum fluctuations, which are left out.", "The magnons are from linear spin-wave theory without anisotropy, and a softer mode lies below the long waves, so no speed is given for them."]}, "run_times": {"this_property": ["r²SCAN+rVV10 single point, 10 runs (18 atoms, spin-polarised): from 7 s (72 k-points) to 15 s (60 k-points) on 16 vCPUs (AMD EPYC), summing to 99 s.", "r²SCAN+rVV10 single point (9 atoms, 5×5×5 k-mesh, spin-polarised): 9 s on 4 vCPUs (AMD EPYC).", "r²SCAN+rVV10 single point (9 atoms, 5×5×5 k-mesh, spin-polarised): 48 s on 4 vCPUs (AMD EPYC).", "UppASD, classical Heisenberg Monte Carlo temperature scan with the model's ground state and spin waves (4 spins and 24 couplings per cell, supercells of some thousands of spins): 31 s on 16 vCPUs (Intel Xeon).", "Together these used 38 vCPU-minutes."]}}